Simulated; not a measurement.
{"formula": "Ca2FeTeO6", "space_group": "P-1", "property": "electronic permittivity and Born charges", "method": {"name": "HSE06 perturbation theory, with the ions held, on the structure from r²SCAN+U (U = 2.5 eV on Fe), in its magnetic order", "program": "dft", "known_error": "In our tests of HSE06 on 15 magnetic insulators, beside four in which it gave no value or didn't finish, the electronic permittivity was typically 6% from the measured one, and no crystal's mean error was much over 10%, except in two compounds of Eu, whose values were 20 and 51% too high."}, "notes": ["The indices and the reflectance, at normal incidence, hold well below the gap and above the vibrations, and the polarisability is by Clausius and Mossotti's relation. A single permittivity is a mean over directions, and the single index and the reflectance follow from the mean electronic permittivity. The principal indices are listed lowest first, and the birefringence is their spread.", "Tensors have x along a and y in the plane of a and b, and a Born tensor is that of the atom at its site's listed position, with a row for each direction of the field. An element's sites are numbered in the structure's order.", "The structure's stability wasn't tested in HSE06.", "The values leave out spin–orbit coupling.", "The remaining notes are on the crystal's structure and ground state.", "In our tests on oxides, the gap in r²SCAN with a U missed measured ones by 0.5 eV on average, and was about as often too wide as too narrow.", "r²SCAN+U can choose the wrong magnetic order, or give one to a crystal that really has none."], "structure": {"cell": {"a": 5.531, "b": 5.502, "c": 5.529, "alpha": 118.97, "beta": 91.73, "gamma": 118.85}, "sites": [["Ca", "2i", 0.2704, 0.5022, 0.7416], ["Fe", "1a", 0, 0, 0], ["Te", "1f", 0.5, 0, 0.5], ["O", "2i", 0.1653, 0.538, 0.2834], ["O", "2i", 0.309, 0.1098, 0.3111], ["O", "2i", 0.3334, 0.1224, 0.8023]], "relaxed_in": "r²SCAN+U (U = 2.5 eV on Fe)", "starting_structure": "a calculated one from the Alexandria database"}, "values": {"electronic_permittivity": 3.76, "refractive_index": 1.94, "principal_refractive_indices": [1.932, 1.935, 1.95], "birefringence": 0.018, "reflectance_below_the_gap": 0.102, "electronic_polarisability_Å3_per_formula_unit": 13.8, "electronic_permittivity_tensor": [[3.8, -0.01, -0.02], [-0.01, 3.74, 0], [-0.02, 0, 3.74]], "born_charges_e": [{"site": "Ca", "mean": 2.47, "tensor": [[2.56, -0.06, -0.03], [0.04, 2.39, -0.05], [0.06, -0.04, 2.44]]}, {"site": "Fe", "mean": 2.5, "tensor": [[2.6, 0.13, 0.49], [-0.24, 2.27, -0.08], [0.21, -0.08, 2.61]]}, {"site": "Te", "mean": 5.02, "tensor": [[5.03, -0.39, -0.13], [0.03, 5.09, -0.02], [0.18, -0.06, 4.93]]}, {"site": "O1", "mean": -2.04, "tensor": [[-1.91, -0.12, -0.12], [-0.19, -2.29, -0.48], [-0.18, -0.45, -1.92]]}, {"site": "O2", "mean": -2.15, "tensor": [[-2.33, 0.44, -0.45], [0.46, -2.03, 0.36], [-0.5, 0.34, -2.09]]}, {"site": "O3", "mean": -2.03, "tensor": [[-2.14, -0.13, 0.42], [-0.21, -1.75, 0.23], [0.42, 0.22, -2.21]]}]}, "ground_state": {"method": "r²SCAN+U", "program": "dft", "energy_above_hull_meV_per_atom": 56, "magnetic_order": "antiferromagnetic"}, "run_times": {"this_property": ["HSE06 single point (20 atoms, 24 k-points, spin-polarised): 6.1 min on 16 vCPUs (Intel Xeon).", "HSE06 DFPT permittivity and Born charges with their ground state (20 atoms, 24 k-points, further k-points of its own for the field's response, spin-polarised): 6.2 min on 32 vCPUs (Intel Xeon).", "Together these used 4.9 vCPU-hours."]}}